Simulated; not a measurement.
{"formula": "Rb3Np2O5F2", "space_group": "Cmmm", "property": "orbital make-up of the electronic states", "method": {"name": "r²SCAN+U (U = 1 eV on Np), with Löwdin's projections of the states", "program": "dft", "known_error": "We haven't tested it with a U on an f shell, and without a U another choice of orbitals often changes a share by 10 to 60% of itself, and typically moves a centre by 0.1 eV, or by 0.3 for an early metal's d and 0.7 for a metal's p."}, "notes": ["The DFT code projects the states on free atoms' orbitals, made orthogonal by Löwdin's method, and our own script averages over energy, so counts and shares are approximate.", "A shell's centre is the mean energy of the middle 80% of its filled states, over all its element's atoms, and its marks are the means around their 10% and 90% points. Its count includes its share of the bonds, so a formally empty shell has one too.", "What a shell has below the lowest energy that is counted, as in the 2s bands of N, O and F, is left out, so its count can be short.", "Energies are from the valence-band top, and states are counted down to −12 eV, or −17 for Rb 4p. A shell may have gaps between its marks, so its centre is a mean and needn't be a level. Weight in a distant band can pull a mark far out, and the centre too.", "The U lowers the filled states of the shell that it acts on and raises the empty ones, so these figures depend on its size.", "In reality the 5f states of Np are much changed by spin–orbit coupling and by correlation, which are left out, so their figures are only a rough guide.", "The shares of the highest filled and the lowest empty state are means over any states that are degenerate with them. Those within 0.3 eV can differ, since a flatter band nearby can outweigh that state.", "The rest of the states lies in shells that aren't named, such as most elements' outer s, or in no orbital, as between the atoms. Most metals' empty p shells aren't projected on, so their neighbours' counts and shares take in part of that weight.", "The d shell of Np is wide enough to take in part of the neighbours' states, so its weight in the filled states can be too high.", "These states are calculated without spin–orbit coupling, which would split Rb 4p.", "The remaining notes are on the crystal's structure and ground state.", "The ground state's moments on neptunium are the spins alone, without the orbital moments that spin–orbit coupling brings. The real moments on neptunium, and their order, may be quite different, or they may vanish.", "With spin–orbit coupling a gap in r²SCAN+U is usually too narrow, so it needn't be nearer the real one than the gap without.", "r²SCAN+U can choose the wrong magnetic order, or give one to a crystal that really has none.", "With a U, an order of the f orbitals can distort a crystal far more than it really does."], "caution": "The crystal's structure or ground state is in some doubt; see the notes after the results.", "structure": {"cell": {"a": 6.117, "b": 23.516, "c": 6.116}, "sites": [["Rb", "2a", 0, 0, 0], ["Rb", "2c", 0.5, 0, 0.5], ["Rb", "4i", 0, 0.1879, 0], ["Rb", "4j", 0, 0.312, 0.5], ["Np", "4i", 0, 0.4073, 0], ["Np", "4j", 0, 0.0923, 0.5], ["O", "2b", 0.5, 0, 0], ["O", "2d", 0, 0, 0.5], ["O", "16r", 0.2421, 0.4024, 0.2423], ["F", "4i", 0, 0.3064, 0], ["F", "4j", 0, 0.1921, 0.5]], "relaxed_in": "r²SCAN+U (U = 1 eV on Np)", "starting_structure": "a calculated one from the Alexandria database"}, "values": {"filled_shells": {"Rb 4p": {"electrons_per_atom": 5.9, "centre_eV": -10.46, "lower_mark_eV": -10.8, "upper_mark_eV": -10.0}, "Np 6d": {"electrons_per_atom": 1.5, "centre_eV": -3.74, "lower_mark_eV": -6.1, "upper_mark_eV": -2.4}, "Np 5f": {"electrons_per_atom": 3.7, "centre_eV": -1.23, "lower_mark_eV": -3.2, "upper_mark_eV": -0.1}, "O 2p": {"electrons_per_atom": 4.7, "centre_eV": -2.73, "lower_mark_eV": -4.2, "upper_mark_eV": -1.5}, "F 2p": {"electrons_per_atom": 5.7, "centre_eV": -4.52, "lower_mark_eV": -4.9, "upper_mark_eV": -3.8}}, "shares_within_0.3_eV_of_the_valence_band_top_percent": {"Np 5f": 79, "O 2p": 17, "Np 6d": 1, "F 2p": 1, "the rest": 1}, "shares_within_0.3_eV_of_the_conduction_band_bottom_percent": {"Np 5f": 85, "O 2p": 10, "Np 6d": 2, "the rest": 3}, "shares_of_the_highest_filled_state_percent": {"Np 5f": 69, "O 2p": 28, "F 2p": 1, "the rest": 2}, "shares_of_the_lowest_empty_state_percent": {"Np 5f": 88, "O 2p": 8, "Np 6d": 4, "the rest": 1}}, "ground_state": {"method": "r²SCAN+U", "program": "dft", "energy_above_hull_meV_per_atom": 53, "magnetic_order": "antiferromagnetic", "kind_of_order_is_decided_in_this_method": false}, "notes_on_the_results": {"notes": ["The highest energy at which Rb 4p holds most of the states is −9.93 eV, and the next band begins 4.80 eV above that.", "The remaining notes are on the crystal's structure and ground state.", "The crystal's relaxation began in space group I4/mmm with 12 atoms in the primitive cell, and didn't keep that symmetry.", "The magnetic order is undecided, since the lowest states are too close to rank with confidence.", "The gap depends on the order: in r²SCAN+U and on the same k-points, another state, with a net moment of 1.0 μB per formula unit, has a gap that is 0.13 eV narrower.", "The electrons with a U may settle in several states, and this is the lowest that a search found in this cell."]}, "run_times": {"this_property": ["r²SCAN+U single point with density of states (24 atoms, 60 k-points, 450-point k-mesh for the density of states, spin-polarised): 14 min on 16 vCPUs (Intel Xeon)."]}}